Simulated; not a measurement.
{"formula": "CsSnI3", "space_group": "Pnma", "property": "phonon spectrum", "method": {"name": "harmonic phonons by finite displacements in r²SCAN+rVV10", "program": "The DFT code for the forces and phonopy 4.13 for the interpolation, with our own scripts for the force constants and sums", "known_error": "In our tests of r²SCAN on insulators without moments, the highest optical frequency at Γ, without any longitudinal shift, was typically 1.3% from the measured one (91 crystals) and the entropy at 298 K 1.2% (62), with nine in ten within about 6 and 4%, but one soft polar mode was 30% too low."}, "notes": ["The force constants are from frozen waves at 8 distinct wavevectors, on a superlattice that is at least 9 Å across.", "The LO–TO splitting is from Born charges and ε∞ found by perturbation theory with r²SCAN.", "The optical frequencies at Γ are without the shift of the longitudinal modes.", "On a superlattice under 10 Å across the displacements may be off by 5% or more, since it has few of the long waves on which they rest.", "The sums over the modes are given whether or not the crystal survives to each temperature, and leave out anharmonicity and thermal expansion.", "An instability between the calculated wavevectors could be missed, as could a weak one to a uniform strain.", "The Debye temperature is that of a Debye spectrum with the same mean frequency, and can lie far from the usual one, which rests on the sound waves.", "The dispersion's lines are in the reciprocal axes of the conventional cell, and run from Γ up to the wave that doubles the primitive cell. A point with * is interpolated, which is least sure for the lowest branches, and can make a real mode imaginary. At ζ = 0 the longitudinal modes have their shift for that direction. On a superlattice under 10 Å across, a low mode with * can be off by half or more, as one was in our test of HfVGe.", "Wavevectors q are in the reciprocal axes of the conventional cell.", "The values leave out spin–orbit coupling.", "The remaining notes are on the crystal's structure and ground state.", "The gap of a halide in r²SCAN+rVV10 is typically 25 to 35% too narrow, by our tests.", "With spin–orbit coupling a gap in r²SCAN+rVV10 is usually too narrow, so it needn't be nearer the real one than the gap without."], "caution": "The crystal's structure or ground state is in some doubt; see the notes after the results.", "values": {"has_imaginary_modes": false, "highest_frequency_cm-1": 143, "optical_frequencies_at_gamma_cm-1": [21, 22, 23, 26, 32, 32, 33, 34, 34, 36, 37, 37, 37, 39, 39, 39, 43, 44, 46, 49, 49, 50, 51, 52, 53, 55, 55, 55, 57, 63, 64, 64, 65, 65, 66, 68, 71, 73, 74, 74, 78, 78, 78, 80, 80, 86, 88, 89, 91, 107, 114, 114, 116, 120, 127, 137, 141], "highest_longitudinal_frequency_at_gamma_cm-1": 143, "frequencies_at_zone_boundary_cm-1": {"q = (0, 0, 1/2)": [12, 12, 13, 13, 22, 22, 30, 30, 31, 31, 34, 34, 35, 35, 37, 37, 40, 40, 40, 40, 46, 46, 49, 49, 50, 50, 54, 54, 55, 55, 59, 59, 60, 60, 64, 64, 67, 67, 71, 71, 74, 74, 78, 78, 78, 78, 80, 80, 87, 87, 90, 90, 111, 111, 114, 114, 133, 133, 142, 142], "q = (0, 1/2, 0)": [17, 17, 20, 20, 31, 31, 34, 34, 38, 38, 38, 38, 40, 40, 45, 45, 48, 48, 49, 49, 51, 51, 52, 52, 54, 54, 56, 56, 58, 58, 60, 60, 62, 62, 64, 64, 66, 66, 70, 70, 72, 72, 75, 75, 77, 77, 77, 77, 84, 84, 85, 85, 105, 105, 105, 105, 124, 124, 125, 125], "q = (0, 1/2, 1/2)": [18, 18, 21, 21, 30, 30, 34, 34, 37, 37, 39, 39, 41, 41, 45, 45, 47, 47, 48, 48, 49, 49, 51, 51, 54, 54, 57, 57, 60, 60, 60, 60, 61, 61, 62, 62, 67, 67, 70, 70, 72, 72, 74, 74, 77, 77, 77, 77, 85, 85, 85, 85, 104, 104, 106, 106, 124, 124, 125, 125], "q = (1/2, 0, 0)": [20, 20, 22, 22, 23, 23, 26, 26, 29, 29, 33, 33, 35, 35, 39, 39, 41, 41, 42, 42, 46, 46, 46, 46, 50, 50, 52, 52, 53, 53, 60, 60, 61, 61, 64, 64, 65, 65, 70, 70, 74, 74, 76, 76, 81, 81, 81, 81, 88, 88, 91, 91, 104, 104, 122, 122, 129, 129, 138, 138], "q = (1/2, 0, 1/2)": [20, 20, 21, 21, 23, 23, 25, 25, 32, 32, 32, 32, 36, 36, 38, 38, 40, 40, 42, 42, 46, 46, 49, 49, 50, 50, 51, 51, 55, 55, 60, 60, 60, 60, 61, 61, 65, 65, 71, 71, 74, 74, 76, 76, 81, 81, 81, 81, 89, 89, 90, 90, 105, 105, 118, 118, 135, 135, 135, 135], "q = (1/2, 1/2, 1/2)": [20, 20, 20, 20, 35, 35, 35, 35, 40, 40, 40, 40, 42, 42, 42, 42, 46, 46, 46, 46, 51, 51, 51, 51, 54, 54, 54, 54, 59, 59, 59, 59, 64, 64, 64, 64, 68, 68, 68, 68, 71, 71, 71, 71, 78, 78, 78, 78, 85, 85, 85, 85, 104, 104, 104, 104, 125, 125, 125, 125], "q = (1/2, 1/2, 0)": [22, 22, 22, 22, 35, 35, 35, 35, 38, 38, 38, 38, 41, 41, 41, 41, 48, 48, 48, 48, 51, 51, 51, 51, 54, 54, 54, 54, 59, 59, 59, 59, 64, 64, 64, 64, 68, 68, 68, 68, 71, 71, 71, 71, 78, 78, 78, 78, 85, 85, 85, 85, 104, 104, 104, 104, 125, 125, 125, 125]}, "dispersion_cm-1": {"(ζ, 0, 0)": {"ζ = 0": [0, 0, 0, 21, 22, 23, 27, 32, 32, 33, 34, 35, 36, 37, 37, 38, 39, 39, 40, 43, 44, 46, 49, 49, 50, 51, 52, 53, 55, 55, 55, 57, 63, 64, 64, 65, 66, 67, 68, 71, 73, 74, 78, 78, 78, 78, 80, 80, 86, 88, 89, 91, 114, 114, 116, 120, 127, 131, 137, 142], "ζ = 1/4*": [10, 12, 17, 22, 23, 24, 27, 29, 29, 31, 32, 32, 37, 37, 37, 38, 41, 42, 42, 43, 44, 45, 45, 50, 50, 51, 52, 54, 55, 56, 56, 57, 62, 63, 64, 64, 66, 66, 69, 71, 71, 75, 77, 77, 79, 80, 81, 81, 87, 89, 89, 91, 105, 110, 119, 125, 125, 131, 137, 141], "ζ = 1/2": [20, 20, 22, 22, 23, 23, 26, 26, 29, 29, 33, 33, 35, 35, 39, 39, 41, 41, 42, 42, 46, 46, 46, 46, 50, 50, 52, 52, 53, 53, 60, 60, 61, 61, 64, 64, 65, 65, 70, 70, 74, 74, 76, 76, 81, 81, 81, 81, 88, 88, 91, 91, 104, 104, 122, 122, 129, 129, 138, 138]}, "(0, ζ, 0)": {"ζ = 0": [0, 0, 0, 21, 22, 23, 27, 32, 32, 33, 34, 34, 37, 37, 37, 37, 39, 39, 39, 44, 46, 49, 49, 50, 51, 52, 53, 55, 55, 55, 57, 62, 63, 64, 65, 65, 66, 68, 71, 73, 74, 74, 78, 78, 78, 80, 80, 86, 88, 89, 91, 107, 114, 114, 116, 120, 123, 127, 137, 141], "ζ = 1/4*": [23, 23, 29, 30, 31, 32, 34, 35, 35, 36, 39, 41, 42, 43, 44, 45, 46, 47, 49, 50, 51, 51, 52, 53, 56, 56, 57, 58, 59, 59, 59, 59, 63, 65, 66, 66, 69, 69, 69, 71, 71, 71, 71, 73, 78, 78, 79, 80, 90, 90, 92, 97, 98, 100, 102, 116, 119, 127, 128, 132], "ζ = 1/2": [17, 17, 20, 20, 31, 31, 34, 34, 38, 38, 38, 38, 40, 40, 45, 45, 48, 48, 49, 49, 51, 51, 52, 52, 54, 54, 56, 56, 58, 58, 60, 60, 62, 62, 64, 64, 66, 66, 70, 70, 72, 72, 75, 75, 77, 77, 77, 77, 84, 84, 85, 85, 105, 105, 105, 105, 124, 124, 125, 125]}, "(0, 0, ζ)": {"ζ = 0": [0, 0, 0, 22, 22, 23, 27, 32, 32, 33, 34, 34, 36, 37, 37, 39, 39, 39, 39, 43, 44, 46, 49, 49, 50, 51, 52, 53, 55, 55, 56, 57, 63, 64, 65, 65, 65, 66, 71, 71, 73, 74, 74, 78, 78, 80, 80, 81, 87, 88, 89, 91, 107, 114, 114, 116, 127, 137, 141, 143], "ζ = 1/4*": [6, 7, 11, 17, 19, 26, 29, 30, 31, 33, 33, 33, 35, 36, 37, 38, 39, 40, 41, 42, 45, 47, 48, 50, 50, 51, 54, 54, 54, 55, 57, 57, 62, 63, 64, 65, 66, 67, 71, 71, 74, 74, 75, 78, 78, 80, 80, 80, 87, 88, 89, 90, 108, 114, 114, 114, 129, 136, 142, 143], "ζ = 1/2": [12, 12, 13, 13, 22, 22, 30, 30, 31, 31, 34, 34, 35, 35, 37, 37, 40, 40, 40, 40, 46, 46, 49, 49, 50, 50, 54, 54, 55, 55, 59, 59, 60, 60, 64, 64, 67, 67, 71, 71, 74, 74, 78, 78, 78, 78, 80, 80, 87, 87, 90, 90, 111, 111, 114, 114, 133, 133, 142, 142]}}, "density_of_states": {"bin_width_cm-1": 10, "percent_of_modes": [0, 1, 7, 13, 14, 15, 14, 12, 7, 3, 4, 1, 5, 2, 0]}, "mean_frequency_cm-1": 63, "mean_frequency_by_element_cm-1": {"Cs": 52, "Sn": 78, "I": 62}, "debye_temperature_of_the_mean_frequency_K": 122, "widest_gap_cm-1": 0, "zero_point_energy_meV_per_atom": 11.8, "vibrational_free_energy_meV_per_atom": {"50 K": 9, "100 K": -4, "200 K": -45, "298 K": -99, "600 K": -308, "1000 K": -645}, "vibrational_entropy_J_per_K_mol_atoms": {"50 K": 16.0, "100 K": 30.7, "200 K": 47.3, "298 K": 57.1, "600 K": 74.5, "1000 K": 87.2}, "isochoric_heat_capacity_J_per_K_mol_atoms": {"50 K": 18.8, "100 K": 23.0, "200 K": 24.4, "298 K": 24.7, "600 K": 24.9, "1000 K": 24.9}, "isochoric_specific_heat_at_298_K_J_per_g_K": 0.195, "mean_on_site_force_constant_N_per_m": {"Cs": 24, "Sn": 51, "I": 34}, "rms_displacement_along_one_axis_at_298_K_Å": {"Cs": 0.175, "Sn": 0.16, "I": 0.167}, "rms_displacement_along_one_axis_at_0_K_Å": {"Cs": 0.053, "Sn": 0.05, "I": 0.051}, "rms_displacement_by_axis_at_298_K_Å": {"Cs": {"a": 0.181, "b": 0.172, "c": 0.172}, "Sn": {"a": 0.167, "b": 0.153, "c": 0.16}, "I": {"a": 0.164, "b": 0.17, "c": 0.167}}}, "structure": {"cell": {"a": 10.393, "b": 4.711, "c": 17.707}, "sites": [["Cs", "4c", 0.0856, 0.25, 0.1694], ["Sn", "4c", 0.3442, 0.25, 0.9383], ["I", "4c", 0.204, 0.25, 0.791], ["I", "4c", 0.3349, 0.25, 0.4993], ["I", "4c", 0.4678, 0.25, 0.1183]], "relaxed_in": "r²SCAN+rVV10", "starting_structure": "a measured one from the Crystallography Open Database"}, "ground_state": {"method": "r²SCAN+rVV10", "program": "dft", "energy_above_hull_meV_per_atom": 0, "magnetic_order": "none"}, "notes_on_the_results": {"notes": ["The zone's boundary is listed only where a wave doubles the cell. The softest mode there has 60% of its kinetic energy on I, 21% on Cs and 19% on Sn, and moves the atoms mostly along a.", "The spectrum has no gap wider than 6 cm⁻¹.", "The remaining notes are on the crystal's structure and ground state.", "The ground state's band edges weren't searched for again with spin–orbit coupling, so its gap with that may be too wide."]}, "run_times": {"this_property": ["r²SCAN+rVV10 single point, 83 runs: from 24 s (20 atoms, 48 k-points) to 1.7 min (40 atoms, 24 k-points) on 16 vCPUs, summing to 81 min.", "r²SCAN DFPT permittivity and Born charges with their ground state (20 atoms, 20 k-points, further k-points of its own for the field's response): 2.2 min on 16 vCPUs (Intel Xeon).", "phonopy, phonon spectrum and thermal properties from given force constants (20 atoms): 3 s on 4 vCPUs (AMD EPYC).", "phonopy, phonon density of states from given force constants (20 atoms): 2 s on 4 vCPUs (AMD EPYC).", "phonopy, phonon dispersion from given force constants (20 atoms): 3 s on 4 vCPUs (AMD EPYC).", "Together these used 22 vCPU-hours."]}}